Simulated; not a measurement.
{"formula": "BaSrLaNbO6", "space_group": "P222", "property": "orbital make-up of the electronic states", "method": {"name": "r²SCAN, with Löwdin's projections of the states", "program": "our DFT code", "known_error": "In our tests on 61 crystals, our DFT code and VASP agreed within 0.05 eV on a centre and 1 point on a share nine times in ten, but another choice of orbitals often changes a share by 10 to 60% of itself, and typically moves a centre by 0.1 eV, or by 0.3 for an early metal's d and 0.7 for a metal's p."}, "notes": ["Our DFT code projects the states on free atoms' orbitals, made orthogonal by Löwdin's method, and our own script averages over energy, so counts and shares are approximate.", "A shell's centre is the mean energy of the middle 80% of its filled states, over all its element's atoms, and its marks are the means around their 10% and 90% points. Its count includes its share of the bonds, so a formally empty shell has one too.", "What a shell has below the lowest energy that is counted, as in the 2s bands of N, O and F, is left out, so its count can be short.", "Energies are from the valence-band top, and states are counted down to −12 eV, or −17 for Ba 5p. A shell may have gaps between its marks, so its centre is a mean and needn't be a level. Weight in a distant band can pull a mark far out, and the centre too.", "The shares of the highest filled and the lowest empty state are means over any states that are degenerate with them. Those within 0.3 eV can differ, since a flatter band nearby can outweigh that state.", "The rest of the states lies in shells that aren't named, such as most elements' outer s, or in no orbital, as between the atoms. Most metals' empty p shells aren't projected on, so their neighbours' counts and shares take in part of that weight.", "The empty d shells of Ba and Sr are projected on for the shares, and not for the counts.", "The d shells of Ba, Sr and La are wide enough to take in part of the neighbours' states, so their weight in the filled states can be too high.", "The f shell of La is empty in the free atom, so its count is mixed in from other states, and its weight in the filled states depends much on the projection.", "These states are calculated without spin–orbit coupling, which would split Ba 5p.", "The remaining notes are on the crystal's structure and ground state.", "In a wide-gap oxide of Ti, V, Nb, Ta, Mo or W, the gap in r²SCAN is typically 0 to 15% below the measured edge of absorption, by our tests."], "structure": {"cell": {"a": 8.595, "b": 8.589, "c": 8.534}, "sites": [["Ba", "1a", 0, 0, 0], ["Ba", "1b", 0.5, 0, 0], ["Ba", "1c", 0, 0.5, 0], ["Ba", "1g", 0, 0.5, 0.5], ["Sr", "1d", 0, 0, 0.5], ["Sr", "1e", 0.5, 0.5, 0], ["Sr", "1f", 0.5, 0, 0.5], ["Sr", "1h", 0.5, 0.5, 0.5], ["La", "4u", 0.2519, 0.251, 0.2507], ["Nb", "4u", 0.2533, 0.2488, 0.745], ["O", "4u", 0.0241, 0.2713, 0.7851], ["O", "4u", 0.2036, 0.207, 0.5208], ["O", "4u", 0.2406, 0.022, 0.7927], ["O", "4u", 0.2738, 0.4775, 0.7006], ["O", "4u", 0.2968, 0.2905, 0.9741], ["O", "4u", 0.4795, 0.2244, 0.6972]], "relaxed_in": "r²SCAN", "starting_structure": "a calculated one from the Materials Project"}, "values": {"filled_shells": {"Ba 5p": {"electrons_per_atom": 5.9, "centre_eV": -10.81, "lower_mark_eV": -11.0, "upper_mark_eV": -10.1}, "La 5d": {"electrons_per_atom": 1.3, "centre_eV": -2.16, "lower_mark_eV": -4.1, "upper_mark_eV": -0.7}, "La 4f": {"electrons_per_atom": 0.3, "centre_eV": -1.1, "lower_mark_eV": -2.9, "upper_mark_eV": -0.2}, "Nb 4d": {"electrons_per_atom": 2.5, "centre_eV": -3.05, "lower_mark_eV": -3.6, "upper_mark_eV": -2.4}, "O 2p": {"electrons_per_atom": 5.0, "centre_eV": -1.48, "lower_mark_eV": -3.2, "upper_mark_eV": -0.3}}, "shares_within_0.3_eV_of_the_valence_band_top_percent": {"O 2p": 93, "La 4f": 1, "Ba 5d": 1, "Sr 4d": 1, "the rest": 4}, "shares_within_0.3_eV_of_the_conduction_band_bottom_percent": {"Nb 4d": 58, "La 5d": 21, "O 2p": 8, "Ba 5d": 5, "Sr 4d": 3, "La 4f": 1, "the rest": 3}, "shares_of_the_highest_filled_state_percent": {"O 2p": 95, "La 4f": 1, "the rest": 3}, "shares_of_the_lowest_empty_state_percent": {"Nb 4d": 63, "La 5d": 23, "Sr 4d": 4, "Ba 5d": 4, "O 2p": 3, "the rest": 3}}, "ground_state": {"method": "r²SCAN", "program": "our DFT code", "energy_above_hull_meV_per_atom": 38, "magnetic_order": "none"}, "notes_on_the_results": {"notes": ["The highest energy at which Ba 5p holds most of the states is −10.45 eV, and the next band begins 6.60 eV above that."]}, "run_times": {"this_property": ["Our DFT code, r²SCAN single point with density of states, 2 runs (40 atoms, 3×3×3 k-mesh, 7×7×7 k-mesh for the density of states): 2.9 to 6.2 min each on 16 vCPUs.", "Of these, the runs added for the analysis of the shells (methods run: r²SCAN) used 99 vCPU-minutes.", "Of these, the runs added for the analysis of the band edges (methods run: r²SCAN) used 47 vCPU-minutes.", "A calculation may also rest on runs that weren't added for it."]}}